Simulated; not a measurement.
{"formula": "Ga2SiSe", "space_group": "I-42d", "property": "point defect", "of": {"defect": "Si on Se's site"}, "method": {"name": "r²SCAN supercell at one k-point, searched from several starting structures in PBEsol, corrected for its size, and set against HSE06's band edges", "program": "VASP 6.6.1, with our DFT code for the band edges and the permittivity, and pydefect 0.10.1 for the correction"}, "notes": ["Charges from +2 to −2 were calculated, in a supercell of 48 atoms whose images lie 10.7 Å apart. There, at one mean-value k-point, away from Γ, VASP relaxed 14 defect structures with PBEsol, and then, with r²SCAN, the best at each charge that the defect held. A relaxation stops, often at its first step in the second functional, once it is predicted to gain under 4 meV more in the first or 8 meV in the second, and that gain is counted. One that runs out of steps may have up to 50 meV left. The size correction (after Kumagai and Oba) uses a static permittivity of 14.1 to 14.6 by axis.", "Each charge's spin was chosen at a k-point that splits degenerate levels, and in PBEsol unless another came close there, so a higher one may be the true one. Only the nearest neighbours are listed, so longer bonds may be left out.", "The remaining notes are on the crystal's structure and ground state.", "The gap in r²SCAN is typically 20 to 30% too narrow, by our tests."], "caution": "Some of these results are doubtful; see the notes after them.", "structure": {"cell": {"a": 5.679, "c": 11.481}, "sites": [["Ga", "8d", 0.2233, 0.25, 0.125], ["Si", "4a", 0, 0, 0], ["Se", "4b", 0, 0, 0.5]], "relaxed_in": "r²SCAN", "starting_structure": "a calculated one from the Alexandria database"}, "values": {"host_band_gap_eV": 1.75, "stable_charges": [0, -1, -2], "transition_levels": [{"charges": "0/-1", "above_valence_band_eV": 0.23, "below_conduction_band_eV": 1.53}, {"charges": "-1/-2", "above_valence_band_eV": 0.53, "below_conduction_band_eV": 1.22}], "formation_energy_with_fermi_level_at_valence_band_top_eV": {"0": 1.8, "-1": 2.02, "-2": 2.55}, "formation_energy_with_fermi_level_in_mid_gap_eV": 0.8, "growth_for_these_energies": {"favours_the_defect": "most", "chemical_potentials_from_elements_at_0_K_eV": {"Si": 0.0, "Se": -1.39}, "in_equilibrium_with": ["the phases into which the crystal would decompose, in its place", "elemental Ga", "elemental Si", "solid GaSe from the Materials Project"]}, "unpaired_electrons": {"0": null, "-1": 1, "-2": 0}}, "ground_state": {"method": "r²SCAN", "program": "our DFT code", "energy_above_hull_meV_per_atom": 37, "magnetic_order": "none"}, "notes_on_the_results": {"notes": ["Aligned by the mean electrostatic potential, HSE06's valence-band top lies 0.19 eV below r²SCAN's, and its conduction-band bottom 0.19 eV above r²SCAN's, whose gap is 1.38 eV with the supercell's settings. Unless it is said below, a deep level stays put while those edges move, so its depth changes by that edge's shift.", "At a charge of 0 and −1 the hole has a wide orbital made of the band's own states, so that hole's energy is counted from the valence-band top, and moves with it from r²SCAN to HSE06.", "At a charge of −2, it has 4 Ga at 2.37 Å, where Se had 4 Ga at 2.56 Å. At a charge of −1, with one unpaired electron and 53% of the atoms' spin on three Si and two Ga, it has 4 Ga at 2.39 to 2.44 Å, where Se had 4 Ga at 2.56 Å. At a charge of 0, it has 4 Ga at 2.39 to 2.50 Å, where Se had 4 Ga at 2.56 Å.", "These energies put the crystal 37 meV per atom above its competing phases of other formulas, so it is taken as level with them, which narrows the chemical potentials' range or fixes them.", "The following capture's numbers are only for information, and aren't settled, since a carrier has a wide orbital, which so small a cell confines. At a charge of −1 the defect can capture an electron from the conduction-band bottom, which frees 1.23 eV. The atoms then move, by 1.5 amu^½ Å in mass-weighted distance, and give 0.17 eV to phonons, so the emission peaks at 1.05 eV. Of that relaxation, 0.05 eV is the correction for the cell's size, mostly for the ions' polarisation beyond it. The motion and its forces are only those within the cell. By the forces that set off that motion, the phonons' mean energy is 31 meV, and so the Huang–Rhys factor is 5.5. That makes the band 0.17 eV wide at half its height in the cold, and 0.24 eV at 300 K. The two states' parabolas cross 1.6 eV up, which is the classical barrier to capture without light. Any error in HSE06's gap passes into these energies.", "The spin isn't settled, since with two unpaired electrons the charge of 0 lies only about 0.15 eV higher than with none.", "With the Fermi level at the valence-band top, the formation energy is 2.33 eV at a charge of +2 and 1.96 eV at +1. By these runs those charges are never stable, and in a larger cell the defect may not keep them.", "With the Fermi level less than 0.48 eV below the conduction-band bottom its energy is below zero, so it would form until it had pushed the Fermi level back."], "on_the_method": {"known_error": "This sort of defect wasn't checked systematically, but donors' levels deeper than 0.1 eV were 0.4 eV from measured ones on average, and anion vacancies' 0.6 eV; formation energies were 0.5 eV off for Schottky and Frenkel pairs, nearly all in halides, and a like calculation of neutral oxygen vacancies was 0.8 eV off."}}, "run_times": {"this_property": ["Our DFT code, r²SCAN single point (8 atoms, 75 k-points): 6 s on 4 vCPUs (AMD EPYC).", "Our DFT code, HSE06 single point with band energies (8 atoms, 75 k-points, bands at 2 k-points): 37 s on 16 vCPUs (AMD EPYC).", "Our DFT code, r²SCAN single point with band energies (8 atoms, 5×5×5 k-mesh, bands at 4 k-points): 9 s on 4 vCPUs (AMD EPYC).", "Our DFT code, r²SCAN DFPT Γ-point phonons, permittivity and Born charges with their ground state (8 atoms, 147 k-points, further k-points of its own for the field's response): 42 s on 16 vCPUs (AMD EPYC).", "pydefect, finite-size charge corrections, 16 runs: 2 to 3 s each on 4 vCPUs, summing to 33 s.", "Its runs, timed or not, include those on the perfect crystal, and any on an element, but not those behind its hull of competing phases."]}}